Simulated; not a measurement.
{"property": "how strain changes a point defect's energies", "host": "orthorhombic NiSi", "formula": "NiSi", "defect": "Cd on a site of Ni", "symbol": "Cd_Ni", "method": "Plane-wave PAW DFT, in a supercell of 96 sites with 4×4×4 k-points, Methfessel–Paxton smearing of 0.2 eV and the defect's own symmetry, at 0 K and without vibrations, dispersion or spin–orbit coupling. It started on that site and was rattled and relaxed, and no other site was searched. PBEsol relaxed the atoms to 0.005 eV/Å without strain, and to 0.01 at each strain of the series. r²SCAN and RPBE each moved the atoms again, without strain. Each method has its own lattice and elastic constants, and its cutoff's middle is 390 eV in PBEsol, 570 eV in r²SCAN and 390 eV in RPBE. Each relaxed cell was searched for lower electronic states of that symmetry. A strained one starts from the unstrained structure and magnetic order, so another form may come lower under strain. Dipoles come from the stress less the perfect supercell's, averaged over the defect's own symmetry.", "known_error": "On about 4×4×4 k-points the main method (PBEsol, or RPBE in Fe, Co and Ni) missed 63 measured volumes of solutes and vacancies in elemental metals by just over 25% of their mean size on average, with every clear sign right, which narrowly fails a mark that was set beforehand. It was worst in iron and for both vacancies that were checked, whose contractions came out about twice the measured ones. No compound was checked. The series' departures from straight lines depend on the k-mesh, and are unsure.", "definitions": "Strain and stress are positive in tension. The conventional cell's a lies along x and its b in the plane of x and y, and tensors are listed as xx, yy, zz, yz, xz and xy. The elastic dipole is minus the formation energy's slope in the strain, with the atoms' chemical potentials fixed. The relaxation volume is that energy's slope in the pressure, where 1 Å³ is 6.24 meV/GPa. It's the crystal's change of volume at a fixed number of sites. An atom's listed neighbours are only its nearest, and may leave out bonds that are over about a tenth longer. Under biaxial strain the crystal is a film on the named plane with a free face, and under uniaxial stress a bar along the named direction with free sides, both by linear elasticity.", "notes": ["In this host the slopes under biaxial strain or uniaxial stress depend on the k-mesh, and are rough. In four repeats on a finer k-mesh in this host, a slope under biaxial strain or uniaxial stress moved by 12 to 43% of its record's largest."], "host_crystal": {"space_group": "Pnma", "a_b_c_Å": {"PBEsol": [5.099, 3.359, 5.511], "r²SCAN": [5.111, 3.345, 5.568], "RPBE": [5.213, 3.378, 5.667]}, "volume_per_atom_Å3": {"PBEsol": 11.8, "r²SCAN": 11.9, "RPBE": 12.48}, "bulk_modulus_GPa": {"PBEsol": 182, "r²SCAN": 179, "RPBE": 156}, "elastic_constants_in_PBEsol_GPa": {"C11": 294, "C12": 178, "C13": 100, "C22": 244, "C23": 165, "C33": 246, "C44": 119, "C55": 142, "C66": 141}}, "structure_in_PBEsol": {"point_group_within_0.04_Å": "m", "in_words": "One Cd has 6 Si at 2.47 to 2.66 Å and 4 Ni at 2.63 to 2.66 Å, and lies on a site of Ni, which in the perfect crystal has 6 neighbours at a mean 2.33 Å.", "nearest_atoms_Å": ["Cd 0.00 0.00 0.00", "Si -1.84 0.00 -1.65", "Si -1.04 -1.82 1.43", "Si -1.04 1.82 1.43", "Si 1.71 1.81 -0.57", "Si 1.71 -1.81 -0.57", "Ni 2.52 0.00 0.74", "Ni -2.55 0.00 0.75", "Si 0.97 0.00 2.47", "Ni -0.09 1.70 -2.05", "Ni -0.09 -1.70 -2.05"]}, "Bader_charges_and_volumes_in_PBEsol": "Cd -0.07 e and 15.3 Å³; the perfect host's Ni -0.57 e and 12.2 Å³; the perfect host's Si +0.57 e and 11.4 Å³", "elastic_dipole_eV": {"PBEsol": [15.6, 15.8, 12.0, 0.0, -0.9, 0.0], "r²SCAN": [16.3, 16.4, 12.3, 0.0, -1.0, 0.0], "RPBE": [14.8, 14.9, 11.3, 0.0, -0.9, 0.0]}, "relaxation_volume_Å3": {"PBEsol": 12.2, "r²SCAN": 13.0, "RPBE": 13.7}, "slopes_of_the_formation_energy": {"meV_per_%_of_biaxial_strain": {"(0 0 1)": {"PBEsol": -184, "r²SCAN": -205, "RPBE": -185}}, "meV_per_%_of_strain_under_uniaxial_stress": {"[1 0 0]": {"PBEsol": -42, "r²SCAN": -47, "RPBE": -36}}}, "agreement_of_the_methods": "Each of the defect's volumes and slopes has 3 methods. Of the 3 that aren't close to zero, they agree on every sign, and their range is a median 11% of the largest size.", "series_in_PBEsol": {"hydrostatic_pressure": {"volume_change_%": [-1.5, 0.0, 1.5], "pressure_GPa": [2.82, 0.0, -2.63], "defect": {"change_in_formation_energy_meV": [211, 0, -205], "mean_distance_from_Cd_to_its_6_nearest_Si_Å": [2.539, 2.552, 2.566]}}, "biaxial_strain_on_(0 0 1)": {"strain_%": [-2.0, -1.0, 0.0, 1.0, 2.0], "stress_GPa": [-6.68, -3.2, 0.0, 2.91, 5.59], "volume_change_per_unit_strain": 0.92, "defect": {"change_in_formation_energy_meV": [360, 183, 0, -179, -342], "mean_distance_from_Cd_to_its_6_nearest_Si_Å": [2.534, 2.543, 2.552, 2.563, 2.576]}}, "uniaxial_stress_along_[1 0 0]": {"strain_%": [-1.0, 0.0, 1.0], "stress_GPa": [-1.74, 0.0, 1.46], "volume_change_per_unit_strain": 0.32, "defect": {"change_in_formation_energy_meV": [44, 0, -45], "mean_distance_from_Cd_to_its_6_nearest_Si_Å": [2.55, 2.552, 2.555]}}}, "run_times": ["PBEsol relaxation, in the DFT code (96 atoms): 11 s on 32 vCPUs (AMD EPYC).", "PBEsol relaxation and search for lower states of the perfect supercell, in the DFT code (96 atoms): 40 s on 32 vCPUs (AMD EPYC).", "PBEsol relaxation and search for lower states, in the DFT code (96 atoms): 205 s on 32 vCPUs (Intel Xeon).", "PBEsol relaxations and searches for lower states under strain of the perfect supercell, in the DFT code, 3 runs (96 atoms): 86 to 167 s each on 32 vCPUs (AMD EPYC).", "PBEsol relaxations and searches for lower states under strain, in the DFT code, 3 runs (96 atoms): 364 to 1,100 s each on 32 vCPUs (AMD EPYC, AMD EPYC 9755, Intel Xeon).", "r²SCAN relaxation and search for lower states of the perfect supercell, in the DFT code (96 atoms): 93 s on 32 vCPUs (AMD EPYC).", "r²SCAN relaxation and search for lower states, in the DFT code (96 atoms): 636 s on 32 vCPUs (AMD EPYC 9755).", "RPBE relaxation and search for lower states of the perfect supercell, in the DFT code (96 atoms): 44 s on 32 vCPUs (AMD EPYC).", "RPBE relaxation and search for lower states, in the DFT code (96 atoms): 285 s on 32 vCPUs (AMD EPYC 9755)."]}